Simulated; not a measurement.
{"material": "amorphous Sr₀.₇La₀.₃O₀.₇N₀.₃ on monolayer WS₂", "family": "amorphous insulators on monolayer channels", "design": {"channel": "WS2", "host": "Sr", "guest": "La", "share": 0.3, "nitrogen": 0.3}, "what": "one periodic stack of partly crystallised Sr₀.₇La₀.₃O₀.₇N₀.₃ and monolayer WS₂, with two interfaces", "formula": "La16Sr38W12H8N18O39S24", "method": "A stack is periodic, with one perfect trigonal prismatic sheet of 12 formula units between the two faces of a film of the insulator. The film was melted and quenched alone by the learned potential PET-MAD, with every mass set to 25 u, and four hydrogens on each face, which extra anions balance (two H₂O in an oxide). Restraints kept it within 21 Å, the anions apart, and each hydrogen on an anion near its face. That potential, with D3's dispersion, laid the sheet on the film and set the stack's height. Then r²SCAN+rVV10 relaxed its atoms for up to about eight steps at Γ, and r²SCAN at one other k-point lined up the sheet and the film's middle by the potentials at their atoms. The insulator's edges are medians over 6 cells of the glass alone, which PET-MAD quenched and r²SCAN relaxed. They are from PBE0 with 1/ε∞ of exact exchange, in one snapshot of PET-MAD's zero-point and 300 K vibrations. The sheet is cut from the 2H crystal, as r²SCAN+rVV10 relaxes that. Its edges are the free sheet's in HSE06, each moved as spin–orbit coupling moves r²SCAN's. The code is our DFT code, but for the crystal, the spin–orbit shifts and the glass's ε∞, which are VASP's.", "check_against_measurements": {"summary": "This method failed its check, against 20 barriers for holes by photoemission on MoS₂ and WS₂ of one or more layers. A change of insulator was 1.31 eV off (root mean square), where 0.5 was allowed and predicting no change gives 1.28. The values were 1.0 eV off, and the worst, one each of TiO₂ and ZnO, 2.5 eV. Three changes of channel on silica were 0.95 eV off, against 0.57. Six conduction edges by internal photoemission were from 0.4 eV too low to 1.4 eV too high. These figures are from before hydrogen was tethered to the anions in the melt. The channel's gap, which the barrier for electrons subtracts, is unchecked, as are the density, the permittivity and the bonds.", "properties": {}}, "caveats": ["The barriers rest on the dipoles of the film's faces, which the potential and the assumed amount of hydrogen set, and the standard errors leave that out. The potential feels no long-range field, and nothing keeps a film unpolarised. So a stack's barriers are for the film's middle, between faces whose own can differ by 2 eV. An insulator that is grown on a sheet may meet it quite differently, and its screening of the sheet's gap isn't included.", "A stack has a gap if r²SCAN gives it over 0.3 eV at its one k-point. The others are averaged in, and the mean is unsound if they are the majority.", "By our own rule, a cell is partly crystallised if its cations' strongest Bragg peak is over half a perfect crystal's. Glassy ones have 0.15 to 0.4 of it, and some lie between.", "The hybrid's gaps of these glasses can miss those of real films by about 2 eV either way. Silica's is 9.9 eV against a measured 8.9 (Afanas'ev and Stesmans, 2000).", "The quick quench leaves defects in some films, such as molecules of water, or silicon with under four anions."], "caution": "Some of these results are doubtful; see the notes after them.", "this_stack": {"electron_barrier_ev": null, "hole_barrier_ev": null, "r2scan_gap_at_one_k_point_ev": 0.071}, "mean_of_all_stacks": {"electron_barrier_ev": null, "hole_barrier_ev": null, "percent_with_a_gap": 0.0}, "partly_crystallised": true, "strongest_bragg_peak_of_the_cations": 0.944, "closest_pair_across_without_hydrogen": {"atoms": "S–N", "angstrom": 2.89}, "hydrogens_on_no_anion": 0, "oxygens_with_two_or_more_hydrogens": 0, "quench_ps": 15.6, "structure_from_learned_potential": {"lattice_angstrom": [[10.97, 0.0, 0.0], [-5.485, 9.5, 0.0], [0.0, 0.0, 27.285]], "sites_fractional": [["W", 0.2189, 0.6731, 0.0639], ["S", 0.885, 0.3383, 0.0119], ["S", 0.886, 0.3422, 0.1247], ["W", 0.3843, 0.0067, 0.0646], ["S", 0.0495, 0.6712, 0.0069], ["S", 0.0548, 0.6779, 0.1197], ["W", 0.2175, 0.1724, 0.0649], ["S", 0.8816, 0.8398, 0.0067], ["S", 0.8842, 0.8384, 0.1223], ["W", 0.3838, 0.5058, 0.0651], ["S", 0.0499, 0.1732, 0.0082], ["S", 0.0514, 0.1715, 0.1235], ["W", 0.5507, 0.8393, 0.0654], ["S", 0.2168, 0.5038, 0.0079], ["S", 0.2194, 0.5087, 0.1225], ["W", 0.5509, 0.3392, 0.0658], ["S", 0.2189, 0.0078, 0.0065], ["S", 0.2163, 0.0048, 0.1217], ["W", 0.7172, 0.6732, 0.0648], ["S", 0.3857, 0.3396, 0.0079], ["S", 0.3833, 0.3392, 0.1224], ["W", 0.884, 0.0057, 0.066], ["S", 0.5502, 0.6729, 0.0075], ["S", 0.5504, 0.6725, 0.1224], ["W", 0.7167, 0.1721, 0.0682], ["S", 0.3861, 0.8406, 0.0069], ["S", 0.3845, 0.841, 0.1207], ["W", 0.8844, 0.5078, 0.0659], ["S", 0.5544, 0.174, 0.0093], ["S", 0.548, 0.1721, 0.1237], ["W", 0.0504, 0.841, 0.0635], ["S", 0.7172, 0.5049, 0.008], ["S", 0.7171, 0.5075, 0.1226], ["W", 0.053, 0.3397, 0.0668], ["S", 0.7177, 0.0085, 0.0101], ["S", 0.7165, 0.0038, 0.1243], ["Sr", 0.288, 0.9282, 0.6201], ["O", 0.6948, 0.5152, 0.6435], ["Sr", 0.4408, 0.4473, 0.6568], ["Sr", 0.7764, 0.7861, 0.6581], ["La", 0.4359, 0.1127, 0.3159], ["O", 0.9396, 0.9713, 0.8608], ["N", 0.6064, 0.6625, 0.8575], ["O", 0.1781, 0.3732, 0.6726], ["Sr", 0.2195, 0.0052, 0.4312], ["Sr", 0.1766, 0.7092, 0.5086], ["N", 0.9753, 0.5442, 0.7128], ["La", 0.3306, 0.2253, 0.5446], ["O", 0.2514, 0.2854, 0.8465], ["Sr", 0.5448, 0.66, 0.7674], ["Sr", 0.4026, 0.8098, 0.4023], ["O", 0.0843, 0.1653, 0.5641], ["O", 0.4737, 0.4126, 0.7477], ["O", 0.9844, 0.226, 0.3827], ["N", 0.1443, 0.085, 0.7471], ["Sr", 0.3738, 0.5245, 0.4666], ["Sr", 0.4031, 0.1475, 0.7325], ["Sr", 0.2527, 0.6357, 0.6929], ["O", 0.0377, 0.8588, 0.6382], ["Sr", 0.857, 0.7111, 0.8458], ["O", 0.6688, 0.2213, 0.7092], ["O", 0.262, 0.9806, 0.5314], ["Sr", 0.7625, 0.4464, 0.3266], ["Sr", 0.1039, 0.1105, 0.6572], ["O", 0.3726, 0.1525, 0.2421], ["O", 0.5402, 0.2958, 0.9108], ["Sr", 0.5512, 0.343, 0.4324], ["N", 0.9562, 0.9175, 0.4545], ["Sr", 0.0186, 0.2274, 0.881], ["O", 0.032, 0.8184, 0.2467], ["O", 0.547, 0.9947, 0.6019], ["O", 0.3744, 0.8548, 0.3195], ["O", 0.866, 0.7103, 0.3511], ["N", 0.4911, 0.3374, 0.3438], ["Sr", 0.9214, 0.9678, 0.36], ["O", 0.4828, 0.0774, 0.4234], ["N", 0.6634, 0.9216, 0.378], ["O", 0.7734, 0.1199, 0.4917], ["La", 0.5015, 0.3854, 0.8496], ["Sr", 0.5853, 0.9671, 0.6869], ["O", 0.3042, 0.5467, 0.384], ["Sr", 0.947, 0.2637, 0.2899], ["Sr", 0.7815, 0.7307, 0.2648], ["La", 0.7505, 0.3156, 0.9157], ["Sr", 0.9569, 0.6006, 0.6206], ["Sr", 0.0314, 0.1858, 0.4689], ["N", 0.0298, 0.4705, 0.8992], ["La", 0.9222, 0.3047, 0.6917], ["Sr", 0.0407, 0.5233, 0.8065], ["O", 0.3987, 0.4792, 0.5664], ["La", 0.1362, 0.0553, 0.2459], ["N", 0.1109, 0.7838, 0.8146], ["La", 0.7301, 0.1484, 0.3999], ["N", 0.7181, 0.8132, 0.5684], ["N", 0.2178, 0.3369, 0.2703], ["O", 0.8415, 0.0428, 0.6789], ["La", 0.0687, 0.821, 0.7349], ["O", 0.3358, 0.8914, 0.7122], ["Sr", 0.0618, 0.4852, 0.3974], ["O", 0.292, 0.593, 0.7765], ["N", 0.0424, 0.5202, 0.3061], ["N", 0.8129, 0.7325, 0.7498], ["O", 0.7356, 0.5034, 0.2464], ["N", 0.872, 0.0054, 0.2696], ["Sr", 0.8989, 0.0056, 0.7728], ["O", 0.218, 0.6664, 0.6002], ["N", 0.2504, 0.7036, 0.2178], ["Sr", 0.668, 0.5616, 0.5478], ["Sr", 0.846, 0.3769, 0.5096], ["La", 0.289, 0.599, 0.2902], ["O", 0.7608, 0.4403, 0.8241], ["Sr", 0.3489, 0.8393, 0.8068], ["La", 0.4871, 0.7445, 0.5807], ["Sr", 0.6984, 0.8498, 0.4683], ["O", 0.5358, 0.6879, 0.2702], ["Sr", 0.9913, 0.8913, 0.5447], ["La", 0.218, 0.3306, 0.767], ["N", 0.1902, 0.0582, 0.3368], ["N", 0.4463, 0.11, 0.816], ["Sr", 0.6277, 0.2647, 0.6201], ["La", 0.7422, 0.4942, 0.7336], ["Sr", 0.4882, 0.406, 0.2402], ["Sr", 0.1884, 0.0338, 0.8494], ["N", 0.9023, 0.3391, 0.6049], ["Sr", 0.7231, 0.9028, 0.9055], ["O", 0.6949, 0.1772, 0.3165], ["O", 0.436, 0.776, 0.4967], ["La", 0.8782, 0.6792, 0.4334], ["Sr", 0.7094, 0.2006, 0.8013], ["La", 0.6119, 0.9173, 0.2938], ["O", 0.8072, 0.4132, 0.4227], ["O", 0.9223, 0.6337, 0.5293], ["O", 0.5761, 0.2932, 0.5323], ["Sr", 0.1109, 0.7812, 0.3252], ["O", 0.2945, 0.2648, 0.4597], ["O", 0.6311, 0.5915, 0.4633], ["Sr", 0.9771, 0.5843, 0.2212], ["O", 0.1084, 0.4491, 0.4972], ["N", 0.7554, 0.1351, 0.8818], ["O", 0.9746, 0.2679, 0.7812], ["O", 0.1363, 0.7438, 0.4225], ["La", 0.2703, 0.3075, 0.3533], ["Sr", 0.8125, 0.0767, 0.58], ["La", 0.1375, 0.4125, 0.5814], ["Sr", 0.5151, 0.0411, 0.5093], ["O", 0.5119, 0.7098, 0.6723], ["O", 0.3657, 0.1913, 0.6329], ["H", 0.3154, 0.6976, 0.1927], ["H", 0.8542, 0.0016, 0.2322], ["H", 0.1989, 0.3516, 0.2343], ["H", 0.2729, 0.8053, 0.216], ["H", 0.4789, 0.1162, 0.8518], ["H", 0.0652, 0.5766, 0.8994], ["H", 0.5157, 0.6321, 0.8775], ["H", 0.079, 0.4658, 0.9304]]}, "structure_after_r2scan": {"lattice_angstrom": [[10.97, 0.0, 0.0], [-5.485, 9.5, 0.0], [0.0, 0.0, 27.285]], "sites_fractional": [["W", 0.2653, 0.6985, 0.0661], ["S", 0.9317, 0.3637, 0.0118], ["S", 0.9342, 0.3684, 0.1251], ["W", 0.4325, 0.0336, 0.0674], ["S", 0.0993, 0.6998, 0.0079], ["S", 0.1014, 0.7033, 0.1225], ["W", 0.2665, 0.2001, 0.0669], ["S", 0.9318, 0.8679, 0.0082], ["S", 0.9338, 0.8663, 0.1246], ["W", 0.432, 0.5329, 0.0669], ["S", 0.0991, 0.1998, 0.0096], ["S", 0.1, 0.1991, 0.125], ["W", 0.6, 0.8666, 0.0675], ["S", 0.2664, 0.5322, 0.009], ["S", 0.2676, 0.5353, 0.1247], ["W", 0.5984, 0.3646, 0.0674], ["S", 0.267, 0.0344, 0.0088], ["S", 0.2631, 0.0312, 0.1242], ["W", 0.7681, 0.7025, 0.0664], ["S", 0.4335, 0.3667, 0.0096], ["S", 0.4323, 0.3668, 0.1245], ["W", 0.9323, 0.0317, 0.0674], ["S", 0.5992, 0.7002, 0.0094], ["S", 0.6003, 0.6994, 0.1245], ["W", 0.7632, 0.1977, 0.069], ["S", 0.4337, 0.8674, 0.0093], ["S", 0.4316, 0.8656, 0.124], ["W", 0.9337, 0.5359, 0.0664], ["S", 0.5988, 0.1978, 0.0112], ["S", 0.5968, 0.1988, 0.1261], ["W", 0.0979, 0.8666, 0.0654], ["S", 0.7648, 0.5327, 0.0092], ["S", 0.7664, 0.5349, 0.1237], ["W", 0.1028, 0.3681, 0.0676], ["S", 0.7665, 0.0346, 0.0107], ["S", 0.7659, 0.0313, 0.1257], ["Sr", 0.2726, 0.9193, 0.6193], ["O", 0.6786, 0.5046, 0.6432], ["Sr", 0.4252, 0.4374, 0.6561], ["Sr", 0.7603, 0.7759, 0.6575], ["La", 0.4198, 0.1024, 0.3123], ["O", 0.9234, 0.965, 0.8606], ["N", 0.5934, 0.6563, 0.8571], ["O", 0.1635, 0.3648, 0.6721], ["Sr", 0.2027, 0.9949, 0.4311], ["Sr", 0.1596, 0.7001, 0.5082], ["N", 0.9588, 0.5335, 0.7127], ["La", 0.3138, 0.2149, 0.5439], ["O", 0.2457, 0.2781, 0.8472], ["Sr", 0.5306, 0.6506, 0.7665], ["Sr", 0.3842, 0.8019, 0.4019], ["O", 0.0685, 0.156, 0.5633], ["O", 0.4593, 0.4043, 0.7474], ["O", 0.9694, 0.2176, 0.3818], ["N", 0.13, 0.0777, 0.7472], ["Sr", 0.3563, 0.5151, 0.4658], ["Sr", 0.3902, 0.1394, 0.7328], ["Sr", 0.2394, 0.6271, 0.6918], ["O", 0.0227, 0.8499, 0.6376], ["Sr", 0.8422, 0.7035, 0.843], ["O", 0.6536, 0.2093, 0.7096], ["O", 0.2454, 0.9701, 0.5303], ["Sr", 0.7461, 0.4358, 0.3252], ["Sr", 0.0889, 0.1021, 0.6563], ["O", 0.3555, 0.1471, 0.2386], ["O", 0.5525, 0.3146, 0.9178], ["Sr", 0.5334, 0.3312, 0.4319], ["N", 0.9403, 0.9091, 0.4536], ["Sr", 0.0108, 0.2229, 0.8777], ["O", 0.0131, 0.8078, 0.2449], ["O", 0.5306, 0.9856, 0.6011], ["O", 0.3551, 0.8392, 0.3181], ["O", 0.8487, 0.6992, 0.3497], ["N", 0.4747, 0.3253, 0.3414], ["Sr", 0.9023, 0.9567, 0.3604], ["O", 0.4647, 0.0659, 0.4229], ["N", 0.6465, 0.9134, 0.3761], ["O", 0.7557, 0.1093, 0.4908], ["La", 0.4922, 0.375, 0.8522], ["Sr", 0.5707, 0.9572, 0.6855], ["O", 0.2838, 0.5385, 0.3817], ["Sr", 0.9294, 0.2507, 0.2912], ["Sr", 0.7625, 0.7213, 0.267], ["La", 0.76, 0.3265, 0.9162], ["Sr", 0.9402, 0.5902, 0.62], ["Sr", 0.0137, 0.1755, 0.4686], ["N", 0.043, 0.4735, 0.8991], ["La", 0.9079, 0.2941, 0.6911], ["Sr", 0.0295, 0.5179, 0.8059], ["O", 0.3811, 0.4675, 0.5657], ["La", 0.1171, 0.0485, 0.246], ["N", 0.0987, 0.7767, 0.8137], ["La", 0.7113, 0.1395, 0.3999], ["N", 0.7018, 0.8028, 0.5677], ["N", 0.1983, 0.3277, 0.2716], ["O", 0.8266, 0.0326, 0.6793], ["La", 0.0551, 0.8118, 0.733], ["O", 0.322, 0.8836, 0.7116], ["Sr", 0.0439, 0.476, 0.3985], ["O", 0.2806, 0.5891, 0.7756], ["N", 0.0185, 0.5118, 0.304], ["N", 0.7983, 0.7216, 0.7492], ["O", 0.7187, 0.4962, 0.2443], ["N", 0.8548, 0.9941, 0.27], ["Sr", 0.8849, 0.9974, 0.7708], ["O", 0.2014, 0.6582, 0.5993], ["N", 0.2324, 0.696, 0.2137], ["Sr", 0.6509, 0.5506, 0.5471], ["Sr", 0.8276, 0.3662, 0.5092], ["La", 0.2712, 0.5897, 0.29], ["O", 0.7549, 0.4314, 0.829], ["Sr", 0.3364, 0.8332, 0.8056], ["La", 0.4705, 0.734, 0.5798], ["Sr", 0.6804, 0.8387, 0.4677], ["O", 0.5092, 0.6728, 0.2664], ["Sr", 0.9745, 0.8806, 0.5441], ["La", 0.2068, 0.3243, 0.7671], ["N", 0.1731, 0.0481, 0.3342], ["N", 0.4371, 0.1095, 0.8176], ["Sr", 0.611, 0.2542, 0.6198], ["La", 0.7272, 0.4841, 0.7323], ["Sr", 0.4683, 0.4016, 0.2445], ["Sr", 0.172, 0.0237, 0.8457], ["N", 0.8858, 0.3284, 0.6045], ["Sr", 0.71, 0.898, 0.9037], ["O", 0.6775, 0.1679, 0.3159], ["O", 0.4189, 0.7656, 0.4951], ["La", 0.8595, 0.6681, 0.4328], ["Sr", 0.6988, 0.1959, 0.802], ["La", 0.5962, 0.9103, 0.2938], ["O", 0.7891, 0.4032, 0.4212], ["O", 0.9048, 0.6225, 0.5284], ["O", 0.56, 0.2826, 0.5314], ["Sr", 0.0928, 0.7737, 0.3248], ["O", 0.2777, 0.2559, 0.4577], ["O", 0.612, 0.5792, 0.4627], ["Sr", 0.9595, 0.5778, 0.2197], ["O", 0.091, 0.4401, 0.495], ["N", 0.7473, 0.1355, 0.884], ["O", 0.9631, 0.2583, 0.7837], ["O", 0.1188, 0.7339, 0.4214], ["La", 0.2509, 0.2964, 0.3546], ["Sr", 0.7967, 0.0667, 0.579], ["La", 0.1216, 0.404, 0.5802], ["Sr", 0.4981, 0.0296, 0.5093], ["O", 0.4969, 0.6999, 0.6725], ["O", 0.3505, 0.1817, 0.6324], ["H", 0.3278, 0.7203, 0.1994], ["H", 0.8352, 0.9914, 0.2327], ["H", 0.1809, 0.3448, 0.2355], ["H", 0.238, 0.792, 0.2157], ["H", 0.4671, 0.1046, 0.8532], ["H", 0.0688, 0.5772, 0.8993], ["H", 0.498, 0.628, 0.8738], ["H", 0.1094, 0.4762, 0.926]]}, "definitions": "The barrier for holes is the channel's valence edge less the insulator's, and that for electrons is the insulator's conduction edge less the channel's. By our own rule, the glass's valence edge passes over one filled level for every 20 anions, which in oxides usually puts it 0.2 to 0.7 eV under the highest, and with nitrogen can put it further. Its conduction edge passes over up to as many empty levels that are spread over fewer than ten atoms.", "notes_on_the_results": {"caveats": ["Half or more of this design's stacks partly crystallised, so its mean barriers aren't those of a wholly amorphous insulator."], "why_null": "Most of this design's stacks have no gap, so charge can cross their interfaces and pin the line-up. The mean barriers are left null, as are those of each stack with no gap."}, "run_times": ["r²SCAN and HSE06 on the channel in our DFT code, 2 runs (3 to 12 atoms): 22 to 28 s each on 16 vCPUs (AMD EPYC, Intel Xeon).", "melt, quench and vibrations of the glass with PET-MAD, 6 runs (100 atoms): 1,282 to 2,159 s each on 4 vCPUs (AMD EPYC).", "r²SCAN relaxation of the glass in our DFT code, 6 runs (100 atoms): 199 to 1,052 s each on 16 vCPUs (AMD EPYC, Intel Xeon).", "levels of the glass in our DFT code, once with HSE06 and twice with dielectric-dependent PBE0, 6 runs (100 atoms): 358 to 987 s each on 16 vCPUs (AMD EPYC, Intel Xeon).", "melt and quench of the film with PET-MAD, 16 runs (119 atoms): 1,651 to 2,405 s each on 4 vCPUs (AMD EPYC).", "relaxation of the sheet on the film with PET-MAD and D3, 16 runs (155 atoms): 292 to 1,172 s each on 4 vCPUs (AMD EPYC).", "r²SCAN+rVV10 relaxation of the stack in our DFT code, 16 runs (155 atoms): 101 to 219 s each on 16 vCPUs (AMD EPYC, Intel Xeon)."]}